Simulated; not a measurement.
{"title": "On LiF(100), HCl hands one Cl to one Li atom, and leaves with one of the surface's halogen atoms", "sort": "barrier of a ligand exchange", "process": "A model of a step in thermal atomic layer etching. Materials and reagents are varied systematically, so this pair needn't be a known or workable etch.", "equation": "F* + HCl → Cl* + HF", "notation": "A star marks what is bound to the surface. Each gas is the one written molecule, though some would condense or form dimers, as those of Al and Ga do strongly.", "surface": "LiF(100). The reacting atom is one of the top Li atoms, chosen for its low coordination. It starts with 5 F as neighbours, of which no F is terminal. Only paths that hand the ligand to that atom were searched.", "series": [{"series": "On fluorides and fluorinated surfaces, HCl hands one Cl to a metal atom, and leaves with one of the surface's halogen atoms", "what_changes": "the surface", "here": "LiF(100)"}, {"series": "On LiF(100), a reagent hands one Cl to one Li atom, and leaves with one of the surface's halogen atoms", "what_changes": "the reagent", "here": "HCl"}, {"series": "On LiF(100), HL hands one L to one Li atom, and leaves with one of the surface's halogen atoms", "what_changes": "the ligand L", "here": "Cl"}], "method": {"slab": "The slab was cut from the crystal, at r²SCAN+rVV10's lattice, as a stoichiometric and nonpolar one whose ending the learned potential PET-MAD chose. Both its sides were relaxed in r²SCAN+rVV10 before its lowest atoms were held. For this record DFT relaxed all but the 60 held atoms of the slab's 150 (Li₇₅F₇₅), in a periodic cell of 11.58 by 11.58 Å at 118° (1.18 nm²) that is 22.5 Å high.", "dft": "Plane-wave PAW DFT, with a cutoff of 570 eV (around which the plane waves fade out), the Γ point alone, Gaussian smearing of 0.02 eV and a dipole correction. Each gas is one molecule in a box, at the same cutoff. Structures were converged on r²SCAN+rVV10's own forces, to 0.03 eV/Å unless a doubt says otherwise, by our optimiser, in which a learned potential only chooses the next point. Each energy is then a single point with a search for lower electronic states, magnetic ones included. The values in HSE06-D3(BJ), rev-vdW-DF2, RPBE and ωB97M-V are such single points on r²SCAN+rVV10's structures, and not those methods' own minima or saddles. RPBE has no dispersion term, so can put a state that dispersion binds, as it does a large adsorbed molecule, far too high.", "search": "Paths were searched with the potential PET-MAD (PET-MAD-S 1.6, learned from r²SCAN without spin), with D3(BJ) added. From 16 choices of reacting atoms it relaxed 195 poses with the bonds half made, tried to climb from 16 of them to saddles, and drove the bonds from 20 other starts, and found 17 paths, repeats included. The choices were of these sorts: H goes to a bridging F of the same Li atom; H goes to a bridging F that isn't bonded to that Li atom. 3 of the lowest paths were then tried in DFT. The record gives one that runs downhill from the gas if there is one, and otherwise the lowest, preferring those without side reactions. Each saddle has a negative curvature in DFT, and was followed down on both sides. A lower path, or another reaction altogether, may exist. Any barrier between the gas and the path's start wasn't searched for in DFT. Where a path's products lie above its saddle, it was ranked mostly by their energy in the potential. The potential also searched for deeper bound states, from about 30 starts in which the ligand had already passed. By the potential, none was deep enough for its rise to the products to exceed the path's largest.", "zero_point_terms": "They are harmonic, from the vibrations of 8 atoms at and around the reacting bonds, with all the others held.", "warnings": "The optimiser's points go through the program's interface for dynamics, which can warn of a trajectory's energy whenever the search jumps to an unrelated structure. A real change of electronic state at a given structure shows against its single point, and is then listed as a doubt."}, "known_errors": ["This sort missed our check against the temperatures at which chlorosilanes begin to exchange Cl for F on fluoride powders, which tests only an order. Over 14 cases, the path's highest point over the free reagent in r²SCAN+rVV10 put 16 of 22 like pairs (73%) in the measured order, where the mark was 75% and chance gives 50%. No other reagent or sort of surface was tested. Si(CH₃)₄, which doesn't react, lay above SiCl₄ on 5 of the 5 fluorides that have both values, where the mark was 5 of 6. No single step's measured barrier was found.", "A search with twice the effort and another seed led DFT to a highest saddle or a product over 0.1 eV lower in 8 of 28 repeated cases (by up to 1.19 eV), and to another sort of outcome in 3. On bare oxides alone, it found a lower one in 4 of 7. A finer k-mesh changed 14 cases' energies by 0.003 eV on average (0.4% of their mean size), and by at most 0.01.", "Molecules and crystals passed our check of the changes between like cases, against measured or tabulated enthalpies, which include the vibrations that these energies lack. r²SCAN+rVV10's mean errors, with their shares of the enthalpies' mean size, were 0.17 eV (5%) for 19 sublimations of halides, 0.10 eV (9%) for 13 gaseous dimers and adducts, 0.31 eV (33%) for 9 gas reactions that each exchange two to four F for Cl (half of it from InF₃ alone) and 0.33 eV (35%) for 4 reactions that form gaseous acetylacetonates. In the first two groups its values mostly lie above the enthalpies. On r²SCAN+rVV10's structures the four shares were 4, 8, 50 and 52% in HSE06-D3(BJ); 11, 10, 39 and 46% in rev-vdW-DF2; 43, 42, 41 and 53% in RPBE; 4, 5, 35 and 24% in ωB97M-V.", "Energies are electronic ones, extrapolated to no smearing, with no zero-point, thermal or entropy terms and no spin–orbit coupling. They hold for this slab and coverage, and the slab's size wasn't varied for this case."], "doubts": ["Some of these results are doubtful; see the notes after them."], "reacting_bonds": {"site_and_mechanism": "H goes to a bridging F of the same Li atom", "bonds_to_form": ["Cl152–Li52", "H151–F123"], "bonds_to_break": ["H151–Cl152"], "bonds_free_to_break_or_stay": ["F123–Li52", "F123–Li53", "F123–Li54", "F123–Li56", "F123–Li62"]}, "outcome": "One saddle was found on the path.", "values": [{"quantity": "barrier", "definition": "The energy of the saddle less that of the path's start.", "eV": {"r²SCAN+rVV10": 0.83, "HSE06-D3(BJ)": 0.76, "rev-vdW-DF2": 0.79, "RPBE": 0.68, "ωB97M-V": 0.84}, "agreement": "The slab's 4 methods with dispersion span 0.08 eV, or 10% of r²SCAN+rVV10's value.", "zero_point_term_to_add_eV": {"r²SCAN+rVV10": 0.03}}, {"quantity": "saddle's energy from the gas", "definition": "The energy of the saddle less that of the reactants apart. It's negative where the saddle lies below the gas's level.", "eV": {"r²SCAN+rVV10": 0.5, "HSE06-D3(BJ)": 0.38, "rev-vdW-DF2": 0.51, "RPBE": 0.63, "ωB97M-V": 0.59}, "agreement": "The slab's 4 methods with dispersion agree on the sign, and span 0.21 eV, or 42% of r²SCAN+rVV10's value. RPBE, without dispersion, has the same sign as r²SCAN+rVV10.", "zero_point_term_to_add_eV": {"r²SCAN+rVV10": 0.08}}, {"quantity": "reverse barrier", "definition": "The energy of the saddle less that of the path's end.", "eV": {"r²SCAN+rVV10": 0.63, "HSE06-D3(BJ)": 0.66, "rev-vdW-DF2": 0.52, "RPBE": 0.38, "ωB97M-V": 0.69}, "agreement": "The slab's 4 methods with dispersion span 0.17 eV, or 27% of r²SCAN+rVV10's value.", "zero_point_term_to_add_eV": {"r²SCAN+rVV10": -0.03}}, {"quantity": "adsorption energy", "definition": "The energy of the path's start less that of the reactants apart. It's negative where the gas binds, before it reacts. Only places near the reacting sites were searched.", "eV": {"r²SCAN+rVV10": -0.33, "HSE06-D3(BJ)": -0.38, "rev-vdW-DF2": -0.28, "RPBE": -0.05, "ωB97M-V": -0.24}, "agreement": "The slab's 4 methods with dispersion agree on the sign, and span 0.14 eV, or 42% of r²SCAN+rVV10's value. RPBE, without dispersion, has the same sign as r²SCAN+rVV10.", "zero_point_term_to_add_eV": {"r²SCAN+rVV10": 0.05}}, {"quantity": "reaction energy", "definition": "The energy of the products apart less that of the reactants apart. It's negative where the step releases energy. The surface after was relaxed from this path's end, and may not be in its lowest form.", "eV": {"r²SCAN+rVV10": 0.29, "HSE06-D3(BJ)": 0.1, "rev-vdW-DF2": 0.37, "RPBE": 0.46, "ωB97M-V": 0.25}, "agreement": "The slab's 4 methods with dispersion agree on the sign, and span 0.27 eV, or 93% of r²SCAN+rVV10's value. RPBE, without dispersion, has the same sign as r²SCAN+rVV10.", "zero_point_term_to_add_eV": {"r²SCAN+rVV10": 0.05}}, {"quantity": "reaction energy before anything leaves", "definition": "The energy of the path's end less that of the reactants apart.", "eV": {"r²SCAN+rVV10": -0.13, "HSE06-D3(BJ)": -0.27, "rev-vdW-DF2": 0.0, "RPBE": 0.25, "ωB97M-V": -0.1}, "agreement": "The slab's 4 methods with dispersion span 0.27 eV, at least twice the size of r²SCAN+rVV10's value. RPBE, without dispersion, has the opposite sign to r²SCAN+rVV10.", "zero_point_term_to_add_eV": {"r²SCAN+rVV10": 0.11}}, {"quantity": "desorption energy of what leaves", "definition": "The energy of the products apart less that of the path's end. It includes the surface's relaxation afterwards, and no barrier to it was searched for.", "eV": {"r²SCAN+rVV10": 0.43, "HSE06-D3(BJ)": 0.37, "rev-vdW-DF2": 0.37, "RPBE": 0.21, "ωB97M-V": 0.35}, "agreement": "The slab's 4 methods with dispersion agree on the sign, and span 0.08 eV, or 19% of r²SCAN+rVV10's value. RPBE, without dispersion, has the same sign as r²SCAN+rVV10.", "zero_point_term_to_add_eV": {"r²SCAN+rVV10": -0.06}}], "rate_constants": {"about": "log₁₀ of rates in s⁻¹ over one saddle at one site, by harmonic transition-state theory. Each takes its method's energies, and r²SCAN+rVV10's quantum vibrations of the atoms that the zero-point terms cover, with those under 50 cm⁻¹ raised to that. The spread is that of the methods with dispersion. It isn't the whole error, since tunnelling, other paths, anharmonic motion and the other atoms' entropy are left out. None is given where a barrier is too low for the theory, or from a molecule that the method binds by under 3kT. They haven't been checked against measurements, and aren't rates of growth or etching.", "tables": [{"of": "From the gas over the saddle. It's for a free site and an ideal gas at 1 Torr, and holds while adsorbed molecules mostly desorb again. None is given where they would mostly fill the site.", "rates": [{"celsius": 150, "log10_per_second": {"r²SCAN+rVV10": -4.0, "HSE06-D3(BJ)": -2.5, "rev-vdW-DF2": -4.1, "RPBE": -5.5, "ωB97M-V": -5.1}, "spread_in_decades": 2.6}, {"celsius": 250, "log10_per_second": {"r²SCAN+rVV10": -2.6, "HSE06-D3(BJ)": -1.5, "rev-vdW-DF2": -2.7, "RPBE": -3.9, "ωB97M-V": -3.5}, "spread_in_decades": 2.0}, {"celsius": 350, "log10_per_second": {"r²SCAN+rVV10": -1.7, "HSE06-D3(BJ)": -0.8, "rev-vdW-DF2": -1.8, "RPBE": -2.8, "ωB97M-V": -2.5}, "spread_in_decades": 1.7}]}, {"of": "From the path's start over the saddle. The molecule can desorb instead, so this doesn't rank gases by how readily they react.", "rates": [{"celsius": 150, "log10_per_second": {"r²SCAN+rVV10": 2.0, "HSE06-D3(BJ)": 3.0, "rev-vdW-DF2": 2.6, "RPBE": null, "ωB97M-V": 2.0}, "spread_in_decades": 1.0}, {"celsius": 250, "log10_per_second": {"r²SCAN+rVV10": 4.0, "HSE06-D3(BJ)": 4.7, "rev-vdW-DF2": 4.4, "RPBE": null, "ωB97M-V": 4.0}, "spread_in_decades": 0.7}, {"celsius": 350, "log10_per_second": {"r²SCAN+rVV10": 5.3, "HSE06-D3(BJ)": 5.9, "rev-vdW-DF2": 5.7, "RPBE": null, "ωB97M-V": 5.3}, "spread_in_decades": 0.6}]}, {"of": "Backwards from the path's end over the saddle. The molecule can desorb instead, so this doesn't rank gases by how readily they react.", "rates": [{"celsius": 150, "log10_per_second": {"r²SCAN+rVV10": 4.9, "HSE06-D3(BJ)": 4.7, "rev-vdW-DF2": 6.3, "RPBE": 8.0, "ωB97M-V": 4.2}, "spread_in_decades": 2.1}, {"celsius": 250, "log10_per_second": {"r²SCAN+rVV10": 6.3, "HSE06-D3(BJ)": 6.1, "rev-vdW-DF2": 7.4, "RPBE": 8.7, "ωB97M-V": 5.7}, "spread_in_decades": 1.7}, {"celsius": 350, "log10_per_second": {"r²SCAN+rVV10": 7.2, "HSE06-D3(BJ)": 7.0, "rev-vdW-DF2": 8.2, "RPBE": null, "ωB97M-V": 6.7}, "spread_in_decades": 1.5}]}]}, "states": {"about": "All of these are r²SCAN+rVV10's, unless a key names another method. An atom's number is its place in the cell, and a bonded neighbour is any atom within about 1.3 times the sum of the covalent radii, which at a saddle can be a mere contact. Energies count from the surface before the step, with any arriving gas far away. An imaginary wavenumber is from DFT's curvature along a direction that the optimiser's model gave, so its size is a lower limit. Stiff vibrations are the harmonic ones above 1300 cm⁻¹, of the atoms around the reacting bonds alone. A slab's gap and edges are those of the whole thin slab at its k-points, surface states and underside included, so they aren't the material's own. Where a molecule has no bound empty level, its LUMO is a state of its box. The dipole is the whole cell's, and is positive where its positive end is on top.", "in_order": [{"state": "the surface before the step", "is": "a minimum", "lengths_Å": {"F123–Li52": 1.99, "F123–Li53": 1.99, "F123–Li54": 2.0, "F123–Li56": 1.99, "F123–Li62": 1.98}, "bonded_neighbours_Å": {"Li52": "F110 1.95, F129 1.99, F124 1.99, F122 1.99, F123 1.99", "Li53": "F109 1.95, F124 1.99, F126 1.99, F121 1.99, F123 1.99", "Li54": "F113 1.98, F110 1.99, F111 1.99, F109 1.99, F81 2.00, F123 2.00", "Li56": "F111 1.95, F123 1.99, F131 1.99, F126 1.99, F125 1.99", "Li62": "F113 1.95, F123 1.98, F128 1.99, F131 1.99, F129 1.99", "F123": "Li62 1.98, Li56 1.99, Li52 1.99, Li53 1.99, Li54 2.00"}, "bader_charges_e": {"Li52": 0.92, "Li53": 0.92, "Li54": 0.91, "Li56": 0.92, "Li62": 0.92, "F123": -0.92}, "gap_eV": {"r²SCAN+rVV10": 7.77, "HSE06-D3(BJ)": 8.75}, "band_edges_from_the_vacuum_eV": {"r²SCAN+rVV10": {"highest_filled": -8.18, "lowest_empty": -0.41}, "HSE06-D3(BJ)": {"highest_filled": -9.27, "lowest_empty": -0.53}}, "dipole_e_Å": -0.02}, {"state": "the arriving gas", "is": "a molecule of HCl", "lengths_Å": {"H151–Cl152": 1.28}, "stiff_vibrations_per_cm": [2969], "bonded_neighbours_Å": {"H151": "Cl152 1.28", "Cl152": "H151 1.28"}, "bader_charges_e": {"H151": 0.29, "Cl152": -0.29}, "homo_lumo_gap_eV": {"r²SCAN+rVV10": 7.77, "HSE06-D3(BJ)": 8.29}}, {"state": "the path's start", "is": "a minimum", "energy_eV": -0.33, "lengths_Å": {"Cl152–Li52": 3.15, "H151–F123": 1.59, "H151–Cl152": 1.32, "F123–Li52": 2.09, "F123–Li53": 2.04, "F123–Li54": 2.08, "F123–Li56": 2.02, "F123–Li62": 2.05}, "stiff_vibrations_per_cm": [2385], "bonded_neighbours_Å": {"Li52": "F122 1.93, F110 1.96, F124 1.98, F129 1.99, F123 2.09", "Li53": "F121 1.94, F109 1.95, F124 1.98, F126 1.99, F123 2.04", "Li54": "F81 1.98, F110 1.98, F113 1.98, F109 1.98, F111 1.98, F123 2.08", "Li56": "F125 1.94, F111 1.95, F131 1.99, F126 1.99, F123 2.02", "Li62": "F128 1.94, F113 1.95, F129 1.98, F131 1.99, F123 2.05", "F123": "Li56 2.02, Li53 2.04, Li62 2.05, Li54 2.08, Li52 2.09", "H151": "Cl152 1.32", "Cl152": "H151 1.32"}, "bader_charges_e": {"Li52": 0.92, "Li53": 0.92, "Li54": 0.91, "Li56": 0.92, "Li62": 0.92, "F123": -0.88, "H151": 0.4, "Cl152": -0.45, "sum over the atoms from the gas": -0.05}, "gap_eV": {"r²SCAN+rVV10": 7.03, "HSE06-D3(BJ)": 7.62}, "dipole_e_Å": -0.37}, {"state": "the saddle", "is": "a saddle", "energy_eV": 0.5, "lengths_Å": {"Cl152–Li52": 2.5, "H151–F123": 1.01, "H151–Cl152": 1.71, "F123–Li52": 3.43, "F123–Li53": 3.82, "F123–Li54": 4.11, "F123–Li56": 2.56, "F123–Li62": 1.9}, "angles_deg": {"H151–Cl152–Li52": 86, "F123–Li52–Cl152": 51, "Cl152–H151–F123": 167, "Li52–F123–H151": 52, "Li53–F123–H151": 47, "Li54–F123–H151": 88, "Li56–F123–H151": 100, "Li62–F123–H151": 119}, "imaginary_wavenumber_per_cm": 87, "stiff_vibrations_per_cm": [2488], "bonded_neighbours_Å": {"Li52": "F122 1.85, F124 2.00, F129 2.06, F110 2.22, Cl152 2.50", "Li53": "F121 1.85, F126 2.02, F124 2.04, F109 2.19, Cl152 2.42", "Li54": "F81 1.86, F110 1.94, F109 1.95, F113 1.96, F111 1.97", "Li56": "F125 1.84, F131 1.96, F126 2.00, F111 2.03", "Li62": "F128 1.84, F123 1.90, F129 2.00, F131 2.07, F113 2.10", "F123": "H151 1.01, Li62 1.90", "H151": "F123 1.01", "Cl152": "Li53 2.42, Li52 2.50"}, "bader_charges_e": {"Li52": 0.91, "Li53": 0.91, "Li54": 0.91, "Li56": 0.92, "Li62": 0.91, "F123": -0.8, "H151": 0.67, "Cl152": -0.79}, "gap_eV": {"r²SCAN+rVV10": 6.05, "HSE06-D3(BJ)": 6.61}, "dipole_e_Å": -0.61}, {"state": "the path's end", "is": "a minimum", "energy_eV": -0.13, "lengths_Å": {"Cl152–Li52": 2.43, "H151–F123": 0.95, "H151–Cl152": 2.01, "F123–Li52": 4.04, "F123–Li53": 5.23, "F123–Li54": 5.09, "F123–Li56": 4.02, "F123–Li62": 2.16}, "stiff_vibrations_per_cm": [3509], "bonded_neighbours_Å": {"Li52": "F122 1.87, F110 1.99, F129 2.02, F124 2.03, Cl152 2.43", "Li53": "F121 1.85, F109 1.98, F126 2.03, F124 2.03, Cl152 2.38", "Li54": "F81 1.89, F113 1.95, F111 1.96, F110 1.96, F109 1.97", "Li56": "F125 1.87, F111 1.99, F131 2.02, F126 2.03, Cl152 2.43", "Li62": "F128 1.85, F129 2.03, F131 2.03, F113 2.15, F123 2.16, Cl152 2.53", "F123": "H151 0.95, Li62 2.16", "H151": "F123 0.95", "Cl152": "Li53 2.38, Li56 2.43, Li52 2.43, Li62 2.53"}, "bader_charges_e": {"Li52": 0.91, "Li53": 0.91, "Li54": 0.91, "Li56": 0.91, "Li62": 0.91, "F123": -0.77, "H151": 0.71, "Cl152": -0.85}, "gap_eV": {"r²SCAN+rVV10": 6.87, "HSE06-D3(BJ)": 7.44}, "dipole_e_Å": -0.37, "other_bonds_since_the_reactants": "Li53–Cl152, Li56–Cl152 and Li62–Cl152 formed"}, {"state": "the surface after the step", "is": "a minimum", "lengths_Å": {"Cl152–Li52": 2.37}, "bonded_neighbours_Å": {"Li52": "F122 1.88, F110 2.00, F124 2.03, F129 2.04, Cl152 2.37", "Li53": "F121 1.88, F109 2.00, F126 2.04, F124 2.04, Cl152 2.37", "Li54": "F81 1.91, F109 1.96, F113 1.96, F110 1.96, F111 1.96", "Li56": "F125 1.88, F111 2.00, F131 2.03, F126 2.04, Cl152 2.37", "Li62": "F128 1.88, F113 1.99, F129 2.04, F131 2.04, Cl152 2.36", "Cl152": "Li62 2.36, Li53 2.37, Li52 2.37, Li56 2.37"}, "bader_charges_e": {"Li52": 0.91, "Li53": 0.91, "Li54": 0.91, "Li56": 0.91, "Li62": 0.91, "Cl152": -0.88}, "gap_eV": {"r²SCAN+rVV10": 6.59, "HSE06-D3(BJ)": 7.13}, "band_edges_from_the_vacuum_eV": {"r²SCAN+rVV10": {"highest_filled": -7.43, "lowest_empty": -0.85}, "HSE06-D3(BJ)": {"highest_filled": -8.09, "lowest_empty": -0.96}}, "dipole_e_Å": -0.3, "other_bonds_since_the_reactants": "Li53–Cl152, Li56–Cl152 and Li62–Cl152 formed"}, {"state": "the leaving gas", "is": "a molecule of HF", "lengths_Å": {"H151–F123": 0.92}, "stiff_vibrations_per_cm": [4093], "bonded_neighbours_Å": {"F123": "H151 0.92", "H151": "F123 0.92"}, "bader_charges_e": {"F123": -0.72, "H151": 0.72}, "homo_lumo_gap_eV": {"r²SCAN+rVV10": 9.74, "HSE06-D3(BJ)": 10.74}}]}, "structures": {"about": "Positions in Å of the reacting groups and the atoms that hold them, with the vacuum along +z. The minima and saddles are r²SCAN+rVV10's. The slab is periodic in its plane, so two bonded atoms may be printed a cell apart.", "the path's start": "Li52 5.83 5.85 13.95; Li53 6.52 3.04 13.93; Li54 4.77 4.09 11.97; Li56 3.72 2.34 13.93; Li62 3.02 5.14 13.93; F81 4.77 4.09 9.99; F109 6.47 3.07 11.98; F110 5.79 5.79 11.99; F111 3.75 2.39 11.98; F113 3.07 5.11 11.99; F121 8.18 2.04 13.98; F122 6.82 7.51 13.98; F123 4.76 4.07 14.05; F124 7.49 4.77 13.98; F125 2.72 0.68 13.98; F126 5.45 1.36 13.99; F128 1.36 6.14 13.98; F129 4.09 6.81 13.97; F131 2.05 3.41 13.99; H151 4.91 4.36 15.60; Cl152 5.12 4.79 16.83", "the saddle": "Li52 5.99 5.90 14.23; Li53 6.68 3.02 14.21; Li54 4.78 4.09 11.83; Li56 3.57 2.26 14.05; Li62 2.87 5.18 14.13; F81 4.77 4.09 9.97; F109 6.44 3.09 12.02; F110 5.78 5.75 12.02; F111 3.76 2.43 12.04; F113 3.10 5.08 12.05; F121 8.21 2.01 14.00; F122 6.86 7.52 14.01; F123 3.38 4.23 15.69; F124 7.61 4.80 13.85; F125 2.69 0.64 14.00; F126 5.40 1.46 14.04; F128 1.32 6.16 13.99; F129 4.12 6.74 14.04; F131 1.95 3.35 13.87; H151 4.33 4.29 16.00; Cl152 6.03 4.31 16.15", "the path's end": "Li52 5.87 5.91 14.02; Li53 6.62 2.97 14.00; Li54 4.76 4.09 11.87; Li56 3.67 2.26 14.02; Li62 2.88 5.23 14.16; F81 4.77 4.09 9.99; F109 6.45 3.08 12.03; F110 5.78 5.76 12.04; F111 3.77 2.41 12.04; F113 3.09 5.09 12.03; F121 8.21 2.02 13.98; F122 6.83 7.52 13.99; F123 2.59 5.38 16.30; F124 7.55 4.78 13.95; F125 2.71 0.65 13.99; F126 5.47 1.31 13.95; F128 1.30 6.17 13.92; F129 4.08 6.85 13.98; F131 2.01 3.40 13.98; H151 3.40 4.89 16.28; Cl152 4.86 4.04 15.18"}, "notes_on_the_results": {"doubts": ["The potential also found a route to the products apart with no saddle, whose top it puts at +0.2 eV, so the gas may be able to leave without crossing this one."]}, "run_times": ["search for a molecule's low forms with the learned potential OrbMol-v2, 2 runs (2 atoms): 9 to 16 s each on 8 vCPUs (AMD EPYC).", "search for the step's paths with the learned potential PET-MAD and D3(BJ) (152 atoms): 3,182 s on 16 vCPUs (AMD EPYC).", "r²SCAN+rVV10 relaxation, with the learned potential PET-MAD choosing the steps, 5 runs (150 to 152 atoms): 31 to 186 s each on 16 vCPUs (AMD EPYC, Intel Xeon).", "r²SCAN+rVV10 single point, with a search for lower electronic states, 8 runs (150 to 152 atoms): 37 to 289 s each on 16 vCPUs (AMD EPYC, Intel Xeon).", "r²SCAN+rVV10 relaxation of a molecule in the DFT code, with the learned potential PET-MAD choosing the steps, 3 runs (2 atoms): 9 to 25 s each on 8 vCPUs (AMD EPYC).", "r²SCAN+rVV10 single point of a molecule in the DFT code, with a search for lower electronic states, 5 runs (2 atoms): 14 to 69 s each on 8 vCPUs (AMD EPYC, Intel Xeon).", "r²SCAN+rVV10 search for saddles and their ends in the DFT code, with the learned potential PET-MAD choosing the steps (152 atoms): 4,147 s on 16 vCPUs (Intel Xeon).", "rev-vdW-DF2 single point of a molecule in the DFT code, with a search for lower electronic states, 4 runs (2 atoms): 14 to 21 s each on 8 vCPUs (AMD EPYC).", "RPBE single point of a molecule in the DFT code, with a search for lower electronic states, 4 runs (2 atoms): 8 to 9 s each on 8 vCPUs (AMD EPYC).", "HSE06-D3(BJ) single point of a molecule in the DFT code, with a search for lower electronic states, 4 runs (2 atoms): 13 to 19 s each on 8 vCPUs (AMD EPYC).", "ωB97M-V single point of a molecule in the DFT code, with a search for lower electronic states, 4 runs (2 atoms): 36 to 66 s each on 8 vCPUs (AMD EPYC).", "rev-vdW-DF2 single point, with a search for lower electronic states, 3 runs (150 atoms): 28 to 60 s each on 16 vCPUs (AMD EPYC, AMD EPYC 9755).", "RPBE single point, with a search for lower electronic states, 3 runs (150 atoms): 17 to 112 s each on 16 vCPUs (AMD EPYC, Intel Xeon).", "HSE06-D3(BJ) single point, with a search for lower electronic states (150 atoms): 15 s on one H100.", "ωB97M-V single point, with a search for lower electronic states (150 atoms): 17 s on one H100.", "rev-vdW-DF2 single points on 4 structures in the DFT code, with a search for lower electronic states (152 atoms): 203 s on 16 vCPUs (AMD EPYC).", "RPBE single points on 4 structures in the DFT code, with a search for lower electronic states (152 atoms): 125 s on 16 vCPUs (Intel Xeon 6975P-C).", "HSE06-D3(BJ) single points on 4 structures in the DFT code, with a search for lower electronic states (152 atoms): 48 s on one H100.", "ωB97M-V single points on 4 structures in the DFT code, with a search for lower electronic states (152 atoms): 79 s on one H100.", "r²SCAN+rVV10 force constants by finite differences in the DFT code, 5 runs (150 to 152 atoms): 379 to 604 s each on 16 vCPUs (AMD EPYC 9755, Intel Xeon, Intel Xeon 6975P-C).", "r²SCAN+rVV10 force constants by finite differences in the DFT code, 2 runs (2 atoms): 25 to 41 s each on 8 vCPUs (AMD EPYC).", "search for bound states with the learned potential PET-MAD and D3(BJ) (152 atoms): 309 s on 16 vCPUs (AMD EPYC).", "HSE06-D3(BJ) single point, with a search for lower electronic states (150 atoms): 21 s on one H200.", "ωB97M-V single point, with a search for lower electronic states (150 atoms): 25 s on one H200.", "search for low forms with the learned potential PET-MAD and D3(BJ) (150 atoms): 1,852 s on 16 vCPUs (AMD EPYC).", "HSE06-D3(BJ) single point, with a search for lower electronic states (150 atoms): 218 s on 16 vCPUs (AMD EPYC).", "ωB97M-V single point, with a search for lower electronic states (150 atoms): 741 s on 16 vCPUs (AMD EPYC).", "r²SCAN+rVV10 relaxation of a molecule in the DFT code, with the learned potential OrbMol-v2 choosing the steps, 2 runs (2 atoms): 12 to 13 s each on 16 vCPUs (AMD EPYC)."]}